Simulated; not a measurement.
{"material": "amorphous SiO₂/largely crystalline HfO₂ with an oxide layer of 75% Ce and 25% Gd", "family": "dipole layers between amorphous silica and largely crystalline hafnia", "design": {"dopant": "Ce", "codopant": "Gd", "share": 25}, "added_cations_1e14_per_cm2": {"Ce": 5.44, "Gd": 1.81}, "method": "Learned potentials made this structure. NEP89 quenched the two films, and PET-MAD relaxed them, and then, with every mass set to 25 u, melted the middle of the stack at 5000 K, held it at 3200 K for 4.5 ps, cooled it to 1400 K in 9 ps and then to 100 K, and relaxed it. r²SCAN in VASP at 420 eV (PAW, Γ point, dipole correction) then relaxed it for up to 12 steps, towards 0.12 eV/Å. Atoms tagged 0 stayed where the potentials put them, and those tagged 2 moved as one body. A threshold shift is the vacuum step of a blank, which is the same stack with a layer of HfO₂, less this stack's. The learned potential is poor for open 4f shells, so it melted Y in place of Gd, and only the DFT relaxation tells the two apart. There Gd is trivalent, with its 4f electrons held in the core, so their levels are left out of the gap. Our DFT code has no PAW file of Eu, Gd or Yb with 4f in the core, so VASP calculated these cells. The undoped ones are our DFT code's.", "check_against_measurements": "This method missed its check: for six elements, differences between mean shifts were 0.32 V off, where 0.25 was allowed and predicting no change gives 0.44. That supports a large change's direction, and not its size. The other quantities are unchecked. No measured shift was compared for Ce. Measured with Gd alone, in other stacks: about −0.35 V from a cap of unknown dose, though +0.11 V without the gate's silicon overlayer (Caraveo-Frescas et al., Applied Physics Letters, 2012).", "limits": "There is no silicon channel, gate metal or fixed charge, and the layer was put at the interface by hand. The potentials have no explicit long-range electrostatics. PET-MAD's energies favour large dipoles more than r²SCAN's do, so it probably exaggerates differences between layers. The slab's free faces can set its gap. The melt's height is fixed by an assumed volume for each oxide, which the added thickness mostly repeats.", "note": "This is one small glass. Its step scatters from glass to glass by 0.6 to 1.2 V, depending on the layer, so only the mean of many is a prediction. A state's shares are of its weight inside VASP's PAW spheres, and another division would give other shares.", "zero_of_the_shifts": "The blank only adds HfO₂ to HfO₂, which should shift nothing, yet its vacuum step lies 0.26 ± 0.05 V from that of the stack with no layer, for an unknown cause. So the zero of these shifts is unsure by about that much, and those from the blank were mostly more negative than the measured ones.", "threshold_shift_of_all_cells_V": {"mean": -0.508, "standard_error": 0.065, "cells": 121, "mean_from_the_stack_with_no_layer": -0.233}, "r2SCAN": {"vacuum_step_hafnia_less_silica_eV": -1.939, "slab_gap_eV": 1.227, "highest_filled_state_shares": {"O": 0.9, "Si": 0.01, "Hf": 0.06, "Ce": 0.03, "Gd": 0.0}, "lowest_empty_state_shares": {"O": 0.0, "Si": 0.0, "Hf": 0.0, "Ce": 1.0, "Gd": 0.0}, "threshold_shift_V": 0.249, "largest_force_left_eV_per_angstrom": 0.37, "dopants": {"Ce": {"effective_coordination_number": 5.24, "oxygen_bond_angstrom": 2.249, "share_of_its_oxygens_on_Si": 0.45, "share_of_its_oxygens_on_Hf": 0.67}, "Gd": {"effective_coordination_number": 6.62, "oxygen_bond_angstrom": 2.356, "share_of_its_oxygens_on_Si": 0.46, "share_of_its_oxygens_on_Hf": 0.69}}, "Si_O_Si_bridges": 38, "oxygens_on_one_Si": 20, "O_O_bonds": 0}, "structure_from_the_learned_potentials": {"cell_angstrom": [10.5, 10.5, 29.0], "elements": "O O O O O O O O O Si O O Si Si O Si Si Si O O O O O O O Si O O O O O Si O O O O O O O O O O Si Si Si O Si O O O Si O O O Si Si O O Si Si Si O Si O Si Si O O Si O Si Si O Hf O O O O O O O Hf Hf O O O Hf Hf O Hf O O O Hf Hf O Hf O O O Hf O O O O O O Hf O O O O Hf O O Hf O Hf Hf O O O O Hf O Hf O O O O O Hf O Hf Hf O Hf Hf O Hf O Hf O O O O O O O O Ce O O O O Ce Gd O Ce Ce Gd O O O O Ce Ce", "tags": "10010001001010111010110111011000110111100011001000000010111011111011000022212112122111212112221111111212121121222111112212211211122222122122212211111111111111111111111", "positions_angstrom": [[6.635, 2.212, 20.257], [7.977, 2.748, 6.682], [0.426, 9.484, 7.264], [4.991, 0.136, 13.173], [2.584, 2.646, 5.554], [4.185, 0.449, 6.016], [9.515, 9.741, 5.078], [1.736, 5.518, 9.761], [2.039, 4.202, 7.581], [7.746, 1.691, 7.878], [10.437, 6.372, 16.52], [6.371, 1.012, 7.421], [3.001, 0.914, 9.174], [0.568, 9.525, 5.638], [6.655, 2.69, 15.811], [5.482, 5.702, 9.289], [2.199, 5.293, 11.301], [9.56, 9.828, 8.052], [6.04, 10.484, 10.036], [1.297, 8.131, 5.14], [8.285, 6.137, 10.049], [3.469, 9.87, 9.59], [8.597, 4.931, 5.44], [8.423, 8.682, 11.697], [7.263, 2.169, 9.35], [4.82, 8.174, 15.381], [0.085, 3.268, 6.052], [3.74, 2.484, 19.164], [5.802, 7.317, 9.451], [8.351, 9.051, 7.297], [9.152, 0.88, 7.882], [5.559, 10.349, 6.674], [5.38, 3.773, 13.295], [2.663, 6.765, 11.778], [2.138, 6.81, 7.316], [2.084, 1.435, 10.403], [9.728, 9.486, 9.603], [4.404, 1.768, 9.031], [3.354, 4.114, 11.468], [9.245, 4.48, 8.024], [2.243, 1.184, 7.707], [7.773, 6.522, 7.392], [1.78, 7.94, 12.51], [4.512, 9.202, 12.717], [9.147, 3.828, 6.516], [1.614, 5.299, 5.258], [4.967, 3.89, 11.762], [8.038, 7.598, 5.055], [1.598, 0.23, 5.305], [6.657, 4.666, 8.651], [1.607, 3.85, 6.062], [4.051, 5.562, 8.574], [10.165, 6.702, 6.42], [6.602, 9.758, 5.534], [5.81, 1.582, 9.856], [1.216, 6.734, 5.981], [0.79, 9.21, 16.241], [9.955, 3.082, 13.331], [5.024, 9.238, 9.577], [2.69, 1.112, 6.137], [2.554, 4.09, 16.462], [5.069, 8.634, 11.267], [9.808, 9.462, 11.224], [8.694, 6.609, 14.092], [8.199, 3.02, 16.192], [8.066, 5.465, 8.572], [5.559, 5.213, 10.92], [0.864, 0.823, 14.097], [8.619, 6.443, 6.019], [5.19, 9.317, 7.905], [2.451, 5.576, 8.329], [8.099, 9.102, 5.685], [5.506, 3.954, 22.128], [4.036, 7.455, 23.515], [2.741, 2.208, 23.89], [1.519, 5.831, 20.306], [5.183, 9.204, 23.941], [4.404, 7.798, 18.689], [1.912, 4.911, 15.212], [8.036, 3.956, 21.938], [9.154, 2.339, 20.011], [6.623, 5.704, 22.419], [1.372, 2.208, 22.415], [1.946, 9.23, 20.26], [6.098, 8.784, 16.166], [2.321, 5.131, 17.756], [1.373, 9.206, 22.413], [0.31, 5.926, 18.5], [10.434, 2.204, 23.942], [2.829, 0.568, 19.711], [6.986, 5.705, 20.407], [2.742, 9.209, 23.888], [2.74, 5.711, 23.889], [4.036, 0.454, 23.518], [4.917, 5.742, 17.916], [6.14, 4.21, 18.375], [2.525, 3.984, 19.76], [7.036, 9.111, 20.046], [8.836, 5.503, 18.702], [4.184, 4.038, 16.675], [5.906, 9.144, 18.171], [2.786, 7.456, 21.931], [1.616, 0.346, 18.112], [5.181, 5.704, 23.94], [0.579, 8.52, 11.603], [7.991, 5.707, 23.894], [6.909, 0.435, 18.104], [5.495, 1.865, 14.133], [0.256, 3.957, 22.129], [4.442, 10.444, 18.714], [0.257, 7.457, 22.128], [10.435, 9.206, 23.941], [9.287, 7.456, 23.521], [6.648, 6.98, 18.05], [0.574, 3.959, 18.926], [9.321, 1.306, 13.785], [1.822, 2.65, 16.665], [0.215, 9.088, 18.104], [4.035, 3.954, 23.519], [8.036, 0.456, 21.936], [9.644, 0.079, 18.944], [7.992, 2.208, 23.895], [8.038, 7.455, 21.936], [7.752, 3.915, 19.646], [10.039, 7.588, 19.549], [6.624, 2.206, 22.421], [3.453, 9.028, 15.556], [3.978, 5.496, 19.705], [5.158, 8.051, 13.758], [2.786, 0.457, 21.932], [5.508, 0.456, 22.128], [9.289, 0.455, 23.519], [0.258, 0.456, 22.124], [1.371, 5.708, 22.415], [2.867, 7.394, 19.84], [5.183, 2.205, 23.945], [6.624, 9.206, 22.418], [7.943, 0.672, 19.821], [5.51, 7.455, 22.127], [9.286, 3.956, 23.522], [7.992, 9.209, 23.893], [8.057, 7.252, 19.648], [2.784, 3.956, 21.934], [10.433, 5.706, 23.943], [1.02, 4.684, 12.195], [1.682, 7.572, 18.193], [9.276, 1.849, 15.812], [8.318, 2.962, 17.822], [2.874, 9.124, 12.758], [8.663, 4.482, 15.663], [0.001, 2.059, 18.268], [8.751, 8.372, 17.561], [5.495, 2.466, 11.185], [4.522, 1.252, 15.905], [3.21, 2.046, 13.689], [10.376, 5.122, 14.097], [1.993, 7.306, 15.899], [4.421, 6.729, 16.063], [7.122, 7.166, 11.549], [1.695, 2.091, 12.447], [2.307, 0.508, 15.682], [1.561, 2.121, 20.313], [9.828, 0.383, 11.969], [7.37, 1.342, 13.673], [1.176, 7.262, 13.849], [8.264, 6.853, 16.185], [5.361, 2.148, 17.648]]}, "structure_after_r2SCAN": {"cell_angstrom": [10.5, 10.5, 29.0], "elements": "O O O O O O O O O Si O O Si Si O Si Si Si O O O O O O O Si O O O O O Si O O O O O O O O O O Si Si Si O Si O O O Si O O O Si Si O O Si Si Si O Si O Si Si O O Si O Si Si O Hf O O O O O O O Hf Hf O O O Hf Hf O Hf O O O Hf Hf O Hf O O O Hf O O O O O O Hf O O O O Hf O O Hf O Hf Hf O O O O Hf O Hf O O O O O Hf O Hf Hf O Hf Hf O Hf O Hf O O O O O O O O Ce O O O O Ce Gd O Ce Ce Gd O O O O Ce Ce", "tags": "10010001001010111010110111011000110111100011001000000010111011111011000022212112122111212112221111111212121121222111112212211211122222122122212211111111111111111111111", "positions_angstrom": [[6.328, 2.151, 19.873], [7.977, 2.748, 6.682], [0.426, 9.484, 7.264], [4.862, 0.076, 12.944], [2.584, 2.646, 5.554], [4.185, 0.449, 6.016], [9.515, 9.741, 5.078], [1.666, 5.571, 9.711], [2.039, 4.202, 7.581], [7.746, 1.691, 7.878], [10.109, 6.278, 16.144], [6.371, 1.012, 7.421], [2.961, 1.22, 9.152], [0.568, 9.525, 5.638], [6.368, 2.648, 15.572], [5.486, 5.621, 9.297], [2.073, 5.309, 11.246], [9.56, 9.828, 8.052], [5.962, 10.685, 10.024], [1.297, 8.131, 5.14], [8.388, 6.05, 10.071], [3.379, 10.184, 9.55], [8.597, 4.931, 5.44], [8.311, 8.739, 11.674], [7.267, 2.253, 9.331], [4.664, 8.05, 15.045], [0.085, 3.268, 6.052], [3.411, 2.407, 18.87], [6.065, 7.106, 9.506], [8.351, 9.051, 7.297], [9.152, 0.88, 7.882], [5.559, 10.349, 6.674], [5.158, 3.818, 13.341], [2.562, 6.757, 11.753], [2.138, 6.81, 7.316], [2.001, 1.775, 10.306], [9.633, 9.437, 9.568], [4.393, 2.043, 9.003], [3.224, 4.154, 11.457], [9.245, 4.48, 8.024], [2.243, 1.184, 7.707], [7.773, 6.522, 7.392], [1.624, 7.939, 12.391], [4.351, 9.174, 12.451], [9.147, 3.828, 6.516], [1.614, 5.299, 5.258], [4.82, 3.94, 11.8], [8.038, 7.598, 5.055], [1.598, 0.23, 5.305], [6.657, 4.666, 8.651], [1.607, 3.85, 6.062], [4.051, 5.562, 8.574], [10.165, 6.702, 6.42], [6.602, 9.758, 5.534], [5.787, 1.781, 9.844], [1.216, 6.734, 5.981], [0.613, 9.12, 15.952], [9.679, 3.118, 13.065], [4.887, 9.567, 9.526], [2.69, 1.112, 6.137], [2.279, 4.004, 16.131], [4.86, 8.677, 10.952], [9.68, 9.473, 11.164], [8.317, 6.581, 13.63], [7.89, 3.061, 15.907], [8.066, 5.465, 8.572], [5.474, 5.177, 10.929], [0.622, 0.951, 13.945], [8.619, 6.443, 6.019], [5.19, 9.317, 7.905], [2.451, 5.576, 8.329], [8.099, 9.102, 5.685], [5.184, 3.897, 21.741], [3.714, 7.398, 23.128], [2.418, 2.151, 23.503], [1.207, 5.776, 19.93], [4.861, 9.147, 23.554], [4.105, 7.705, 18.286], [1.657, 4.745, 14.818], [7.713, 3.899, 21.551], [8.85, 2.265, 19.675], [6.3, 5.647, 22.032], [1.05, 2.15, 22.028], [1.603, 9.161, 19.879], [5.927, 8.692, 15.838], [1.944, 5.131, 17.325], [1.051, 9.149, 22.026], [-0.01, 5.868, 18.133], [10.112, 2.147, 23.555], [2.516, 0.522, 19.378], [6.641, 5.658, 20.044], [2.419, 9.152, 23.501], [2.417, 5.653, 23.502], [3.714, 0.397, 23.131], [4.694, 5.68, 17.589], [5.891, 4.185, 18.048], [2.192, 3.914, 19.4], [6.726, 9.049, 19.676], [8.554, 5.446, 18.459], [3.894, 3.981, 16.429], [5.602, 9.096, 17.848], [2.464, 7.399, 21.544], [1.325, 0.296, 17.789], [4.859, 5.647, 23.554], [0.465, 8.537, 11.469], [7.668, 5.65, 23.507], [6.61, 0.364, 17.765], [5.264, 1.813, 13.936], [-0.066, 3.9, 21.742], [4.143, 10.356, 18.451], [-0.065, 7.4, 21.741], [10.112, 9.149, 23.554], [8.965, 7.399, 23.134], [6.412, 6.97, 17.731], [0.27, 3.91, 18.552], [9.082, 1.341, 13.547], [1.584, 2.562, 16.394], [-0.01, 9.061, 17.799], [3.713, 3.897, 23.132], [7.714, 0.399, 21.549], [9.318, 0.038, 18.526], [7.67, 2.151, 23.508], [7.715, 7.398, 21.549], [7.475, 3.873, 19.328], [9.716, 7.566, 19.157], [6.301, 2.149, 22.034], [3.299, 8.875, 15.287], [3.628, 5.424, 19.297], [5.011, 7.969, 13.423], [2.464, 0.399, 21.545], [5.186, 0.399, 21.741], [8.966, 0.398, 23.132], [-0.065, 0.399, 21.737], [1.049, 5.651, 22.028], [2.575, 7.318, 19.475], [4.86, 2.148, 23.558], [6.302, 9.149, 22.031], [7.658, 0.62, 19.46], [5.188, 7.398, 21.74], [8.964, 3.898, 23.135], [7.67, 9.151, 23.506], [7.756, 7.184, 19.333], [2.461, 3.899, 21.547], [10.111, 5.649, 23.556], [0.828, 4.689, 12.035], [1.373, 7.492, 17.883], [9.038, 1.942, 15.548], [8.036, 2.968, 17.531], [2.717, 9.127, 12.615], [8.272, 4.533, 15.352], [-0.308, 2.007, 17.867], [8.54, 8.36, 17.12], [5.432, 2.538, 11.238], [4.344, 1.113, 15.687], [3.094, 1.975, 13.513], [10.071, 5.121, 13.847], [1.82, 7.161, 15.668], [4.337, 6.58, 15.695], [7.125, 7.09, 11.475], [1.477, 2.205, 12.358], [2.142, 0.393, 15.419], [1.228, 2.07, 19.951], [9.733, 0.434, 11.814], [7.161, 1.36, 13.448], [0.909, 7.234, 13.658], [7.925, 6.934, 15.805], [5.1, 2.1, 17.421]]}, "run_times": ["melt and quench of 2 cells with the learned potential PET-MAD, 64 runs (167 atoms): 2,707 to 6,148 s each on 4 vCPUs (AMD EPYC, Intel Xeon).", "r²SCAN relaxation in VASP, 127 runs (167 atoms): 1,610 to 22,745 s each on 16 vCPUs (AMD EPYC, Intel Xeon).", "HSE06 single point in VASP, 4 runs (167 atoms): 1,684 to 2,945 s each on 16 vCPUs (AMD EPYC, Intel Xeon).", "r²SCAN relaxation in VASP, with no result as it passed its time limit: 24,004 s on 16 vCPUs (Intel Xeon)."]}